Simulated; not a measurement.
{"formula": "ZrSi2", "space_group": "Cmcm", "property": "stiffness", "units": {"bulk modulus": "GPa", "isotropic shear modulus": "GPa", "isotropic Young's modulus": "GPa", "elastic constant C₁₁": "GPa", "elastic constant C₁₂": "GPa", "elastic constant C₁₃": "GPa", "elastic constant C₃₃": "GPa", "elastic constant C₄₄": "GPa", "elastic constant C₆₆": "GPa"}, "notes": ["The starting structure is a measured one from the Crystallography Open Database, with 6 atoms in the primitive cell.", "A method without structure_from relaxed the crystal itself. Its time sums all of its runs on this crystal, with any search of magnetic orders. A method with structure_from starts from that ground state, whose runs its time leaves out, and so does one with relaxed_again_from, which then relaxes the crystal by its own method. Runs on elements and free atoms, which many crystals share, are mostly left out too. Machines differ, so like runs' times can differ severalfold. K-points are counted before symmetry."], "notes_on_several_methods": [{"methods": ["B3LYP", "PBE0", "r²SCAN0", "r²SCANh"], "note": "With unscreened exchange a metal's shear constants may be further off."}, {"methods": ["B3LYP", "HSE06", "HSE06+D3", "HSEsol", "PBE0", "r²SCAN0", "r²SCANh"], "note": "A hybrid's shear constants of a metal may be far from converged on this k-mesh, and any instability may be the mesh's. In one test in PBE0, C₁₁ − C₁₂ ran from −29 to +86 GPa over five meshes."}, {"methods": ["B3LYP", "HSEsol", "PBE0", "r²SCAN0", "r²SCANh"], "note": "Those differ slightly, which adds to the error of any difference between the runs, and can by itself fail a check."}], "caution": "Some of these results are doubtful; see the notes after them.", "calculated": {"the local density approximation": [{"method": "LDA", "program": "our DFT code", "structure_from": "LDA", "calculation": "small strains", "values": {"bulk modulus": 141, "isotropic shear modulus": 106, "isotropic Young's modulus": 255, "isotropic Poisson's ratio": 0.199, "elastic constant C₁₁": 261, "elastic constant C₁₂": 87.1, "elastic constant C₁₃": 101, "elastic constant C₃₃": 306, "elastic constant C₄₄": 119, "elastic constant C₆₆": 121}, "details": {"elastic constant C₁₁": "with a, b and c as the axes of 3.65, 14.49 and 3.63 Å", "elastic constant C₁₂": "with a, b and c as the axes of 3.65, 14.49 and 3.63 Å", "elastic constant C₁₃": "with a, b and c as the axes of 3.65, 14.49 and 3.63 Å", "elastic constant C₃₃": "with a, b and c as the axes of 3.65, 14.49 and 3.63 Å", "elastic constant C₄₄": "with a, b and c as the axes of 3.65, 14.49 and 3.63 Å", "elastic constant C₆₆": "with a, b and c as the axes of 3.65, 14.49 and 3.63 Å"}, "vCPU_hours": 2.1, "longest_run": "Our DFT code, LDA relaxation in a fixed cell for the elastic constants (6 atoms, 19×19×19 k-mesh, 6 steps): 2.2 min on 16 vCPUs (Intel Xeon)"}], "GGAs": [{"method": "BLYP", "program": "our DFT code", "structure_from": "BLYP", "calculation": "small strains", "values": {"bulk modulus": 108, "isotropic shear modulus": 78.1, "isotropic Young's modulus": 189, "isotropic Poisson's ratio": 0.208, "elastic constant C₁₁": 202, "elastic constant C₁₂": 62.4, "elastic constant C₁₃": 65.2, "elastic constant C₃₃": 241, "elastic constant C₄₄": 81.4, "elastic constant C₆₆": 83.5}, "details": {"elastic constant C₁₁": "with a, b and c as the axes of 3.76, 15.31 and 3.71 Å", "elastic constant C₁₂": "with a, b and c as the axes of 3.76, 15.31 and 3.71 Å", "elastic constant C₁₃": "with a, b and c as the axes of 3.76, 15.31 and 3.71 Å", "elastic constant C₃₃": "with a, b and c as the axes of 3.76, 15.31 and 3.71 Å", "elastic constant C₄₄": "with a, b and c as the axes of 3.76, 15.31 and 3.71 Å", "elastic constant C₆₆": "with a, b and c as the axes of 3.76, 15.31 and 3.71 Å"}, "vCPU_hours": 2.1, "longest_run": "Our DFT code, BLYP relaxation in a fixed cell for the elastic constants (6 atoms, 18×18×18 k-mesh, 5 steps): 2.1 min on 16 vCPUs (Intel Xeon)"}, {"method": "PBE", "program": "our DFT code", "structure_from": "PBE", "calculation": "small strains", "values": {"bulk modulus": 126, "isotropic shear modulus": 95.2, "isotropic Young's modulus": 228, "isotropic Poisson's ratio": 0.198, "elastic constant C₁₁": 235, "elastic constant C₁₂": 76.5, "elastic constant C₁₃": 87.5, "elastic constant C₃₃": 276, "elastic constant C₄₄": 104, "elastic constant C₆₆": 108}, "details": {"elastic constant C₁₁": "with a, b and c as the axes of 3.70, 14.79 and 3.68 Å", "elastic constant C₁₂": "with a, b and c as the axes of 3.70, 14.79 and 3.68 Å", "elastic constant C₁₃": "with a, b and c as the axes of 3.70, 14.79 and 3.68 Å", "elastic constant C₃₃": "with a, b and c as the axes of 3.70, 14.79 and 3.68 Å", "elastic constant C₄₄": "with a, b and c as the axes of 3.70, 14.79 and 3.68 Å", "elastic constant C₆₆": "with a, b and c as the axes of 3.70, 14.79 and 3.68 Å"}, "vCPU_hours": 1.4, "longest_run": "Our DFT code, PBE relaxation in a fixed cell for the elastic constants (6 atoms, 18×18×18 k-mesh, 5 steps): 63 s on 16 vCPUs (Intel Xeon)"}, {"method": "PBEsol", "program": "our DFT code", "structure_from": "PBEsol", "calculation": "small strains", "values": {"bulk modulus": 136, "isotropic shear modulus": 103, "isotropic Young's modulus": 246, "isotropic Poisson's ratio": 0.198, "elastic constant C₁₁": 252, "elastic constant C₁₂": 83.5, "elastic constant C₁₃": 98.0, "elastic constant C₃₃": 294, "elastic constant C₄₄": 115, "elastic constant C₆₆": 117}, "details": {"elastic constant C₁₁": "with a, b and c as the axes of 3.67, 14.57 and 3.66 Å", "elastic constant C₁₂": "with a, b and c as the axes of 3.67, 14.57 and 3.66 Å", "elastic constant C₁₃": "with a, b and c as the axes of 3.67, 14.57 and 3.66 Å", "elastic constant C₃₃": "with a, b and c as the axes of 3.67, 14.57 and 3.66 Å", "elastic constant C₄₄": "with a, b and c as the axes of 3.67, 14.57 and 3.66 Å", "elastic constant C₆₆": "with a, b and c as the axes of 3.67, 14.57 and 3.66 Å"}, "vCPU_hours": 1.5, "longest_run": "Our DFT code, PBEsol relaxation in a fixed cell for the elastic constants (6 atoms, 6,156 k-points, 5 steps): 77 s on 16 vCPUs (Intel Xeon)"}, {"method": "revPBE", "program": "our DFT code", "structure_from": "revPBE", "calculation": "small strains", "values": {"bulk modulus": 122, "isotropic shear modulus": 92.5, "isotropic Young's modulus": 221, "isotropic Poisson's ratio": 0.197, "elastic constant C₁₁": 228, "elastic constant C₁₂": 73.5, "elastic constant C₁₃": 84.3, "elastic constant C₃₃": 269, "elastic constant C₄₄": 101, "elastic constant C₆₆": 104}, "details": {"elastic constant C₁₁": "with a, b and c as the axes of 3.72, 14.87 and 3.69 Å", "elastic constant C₁₂": "with a, b and c as the axes of 3.72, 14.87 and 3.69 Å", "elastic constant C₁₃": "with a, b and c as the axes of 3.72, 14.87 and 3.69 Å", "elastic constant C₃₃": "with a, b and c as the axes of 3.72, 14.87 and 3.69 Å", "elastic constant C₄₄": "with a, b and c as the axes of 3.72, 14.87 and 3.69 Å", "elastic constant C₆₆": "with a, b and c as the axes of 3.72, 14.87 and 3.69 Å"}, "vCPU_hours": 1.7, "longest_run": "Our DFT code, revPBE relaxation in a fixed cell for the elastic constants (6 atoms, 18×18×18 k-mesh, 5 steps): 86 s on 16 vCPUs (AMD EPYC)"}, {"method": "RPBE", "program": "our DFT code", "structure_from": "RPBE", "calculation": "small strains", "values": {"bulk modulus": 120, "isotropic shear modulus": 91.5, "isotropic Young's modulus": 219, "isotropic Poisson's ratio": 0.197, "elastic constant C₁₁": 226, "elastic constant C₁₂": 72.5, "elastic constant C₁₃": 83.1, "elastic constant C₃₃": 266, "elastic constant C₄₄": 100, "elastic constant C₆₆": 103}, "details": {"elastic constant C₁₁": "with a, b and c as the axes of 3.72, 14.90 and 3.70 Å", "elastic constant C₁₂": "with a, b and c as the axes of 3.72, 14.90 and 3.70 Å", "elastic constant C₁₃": "with a, b and c as the axes of 3.72, 14.90 and 3.70 Å", "elastic constant C₃₃": "with a, b and c as the axes of 3.72, 14.90 and 3.70 Å", "elastic constant C₄₄": "with a, b and c as the axes of 3.72, 14.90 and 3.70 Å", "elastic constant C₆₆": "with a, b and c as the axes of 3.72, 14.90 and 3.70 Å"}, "vCPU_hours": 1.4, "longest_run": "Our DFT code, RPBE relaxation in a fixed cell for the elastic constants (6 atoms, 18×18×18 k-mesh, 5 steps): 81 s on 16 vCPUs (Intel Xeon)"}], "GGAs with dispersion forces": [{"method": "BEEF-vdW", "program": "VASP 6.6.1", "structure_from": "BEEF-vdW", "calculation": "small strains", "values": {"bulk modulus": 127, "isotropic shear modulus": 97.9, "isotropic Young's modulus": 234, "isotropic Poisson's ratio": 0.194, "elastic constant C₁₁": 238, "elastic constant C₁₂": 78.1, "elastic constant C₁₃": 88.3, "elastic constant C₃₃": 281, "elastic constant C₄₄": 108, "elastic constant C₆₆": 111}, "details": {"elastic constant C₁₁": "with a, b and c as the axes of 3.70, 14.79 and 3.67 Å", "elastic constant C₁₂": "with a, b and c as the axes of 3.70, 14.79 and 3.67 Å", "elastic constant C₁₃": "with a, b and c as the axes of 3.70, 14.79 and 3.67 Å", "elastic constant C₃₃": "with a, b and c as the axes of 3.70, 14.79 and 3.67 Å", "elastic constant C₄₄": "with a, b and c as the axes of 3.70, 14.79 and 3.67 Å", "elastic constant C₆₆": "with a, b and c as the axes of 3.70, 14.79 and 3.67 Å"}}, {"method": "optB86b-vdW", "program": "VASP 6.6.1", "structure_from": "optB86b-vdW", "calculation": "small strains", "values": {"bulk modulus": 129, "isotropic shear modulus": 97.3, "isotropic Young's modulus": 233, "isotropic Poisson's ratio": 0.198, "elastic constant C₁₁": 239, "elastic constant C₁₂": 78.3, "elastic constant C₁₃": 88.9, "elastic constant C₃₃": 281, "elastic constant C₄₄": 106, "elastic constant C₆₆": 110}, "details": {"elastic constant C₁₁": "with a, b and c as the axes of 3.70, 14.77 and 3.67 Å", "elastic constant C₁₂": "with a, b and c as the axes of 3.70, 14.77 and 3.67 Å", "elastic constant C₁₃": "with a, b and c as the axes of 3.70, 14.77 and 3.67 Å", "elastic constant C₃₃": "with a, b and c as the axes of 3.70, 14.77 and 3.67 Å", "elastic constant C₄₄": "with a, b and c as the axes of 3.70, 14.77 and 3.67 Å", "elastic constant C₆₆": "with a, b and c as the axes of 3.70, 14.77 and 3.67 Å"}}, {"method": "optB88-vdW", "program": "VASP 6.6.1", "structure_from": "optB88-vdW", "calculation": "small strains", "values": {"bulk modulus": 122, "isotropic shear modulus": 91.2, "isotropic Young's modulus": 219, "isotropic Poisson's ratio": 0.202, "elastic constant C₁₁": 228, "elastic constant C₁₂": 73.8, "elastic constant C₁₃": 80.7, "elastic constant C₃₃": 269, "elastic constant C₄₄": 97.8, "elastic constant C₆₆": 101}, "details": {"elastic constant C₁₁": "with a, b and c as the axes of 3.71, 14.96 and 3.68 Å", "elastic constant C₁₂": "with a, b and c as the axes of 3.71, 14.96 and 3.68 Å", "elastic constant C₁₃": "with a, b and c as the axes of 3.71, 14.96 and 3.68 Å", "elastic constant C₃₃": "with a, b and c as the axes of 3.71, 14.96 and 3.68 Å", "elastic constant C₄₄": "with a, b and c as the axes of 3.71, 14.96 and 3.68 Å", "elastic constant C₆₆": "with a, b and c as the axes of 3.71, 14.96 and 3.68 Å"}}, {"method": "PBE+D3", "program": "our DFT code", "structure_from": "PBE+D3", "calculation": "small strains", "values": {"bulk modulus": 137, "isotropic shear modulus": 106, "isotropic Young's modulus": 252, "isotropic Poisson's ratio": 0.193, "elastic constant C₁₁": 254, "elastic constant C₁₂": 83.8, "elastic constant C₁₃": 98.6, "elastic constant C₃₃": 300, "elastic constant C₄₄": 119, "elastic constant C₆₆": 121}, "details": {"elastic constant C₁₁": "with a, b and c as the axes of 3.67, 14.53 and 3.64 Å", "elastic constant C₁₂": "with a, b and c as the axes of 3.67, 14.53 and 3.64 Å", "elastic constant C₁₃": "with a, b and c as the axes of 3.67, 14.53 and 3.64 Å", "elastic constant C₃₃": "with a, b and c as the axes of 3.67, 14.53 and 3.64 Å", "elastic constant C₄₄": "with a, b and c as the axes of 3.67, 14.53 and 3.64 Å", "elastic constant C₆₆": "with a, b and c as the axes of 3.67, 14.53 and 3.64 Å"}, "vCPU_hours": 2.3, "longest_run": "Our DFT code, PBE+D3 relaxation in a fixed cell for the elastic constants (6 atoms, 19×19×19 k-mesh, 5 steps): 2.2 min on 16 vCPUs (Intel Xeon)"}, {"method": "rev-vdW-DF2", "program": "VASP 6.6.1", "structure_from": "rev-vdW-DF2", "calculation": "small strains", "values": {"bulk modulus": 128, "isotropic shear modulus": 97.0, "isotropic Young's modulus": 232, "isotropic Poisson's ratio": 0.197, "elastic constant C₁₁": 238, "elastic constant C₁₂": 77.6, "elastic constant C₁₃": 87.9, "elastic constant C₃₃": 280, "elastic constant C₄₄": 106, "elastic constant C₆₆": 109}, "details": {"elastic constant C₁₁": "with a, b and c as the axes of 3.70, 14.78 and 3.67 Å", "elastic constant C₁₂": "with a, b and c as the axes of 3.70, 14.78 and 3.67 Å", "elastic constant C₁₃": "with a, b and c as the axes of 3.70, 14.78 and 3.67 Å", "elastic constant C₃₃": "with a, b and c as the axes of 3.70, 14.78 and 3.67 Å", "elastic constant C₄₄": "with a, b and c as the axes of 3.70, 14.78 and 3.67 Å", "elastic constant C₆₆": "with a, b and c as the axes of 3.70, 14.78 and 3.67 Å"}}, {"method": "revPBE+D3", "program": "our DFT code", "structure_from": "revPBE+D3", "calculation": "small strains", "values": {"bulk modulus": 142, "isotropic shear modulus": 112, "isotropic Young's modulus": 266, "isotropic Poisson's ratio": 0.186, "elastic constant C₁₁": 266, "elastic constant C₁₂": 86.2, "elastic constant C₁₃": 106, "elastic constant C₃₃": 314, "elastic constant C₄₄": 128, "elastic constant C₆₆": 130}, "details": {"elastic constant C₁₁": "with a, b and c as the axes of 3.65, 14.36 and 3.63 Å", "elastic constant C₁₂": "with a, b and c as the axes of 3.65, 14.36 and 3.63 Å", "elastic constant C₁₃": "with a, b and c as the axes of 3.65, 14.36 and 3.63 Å", "elastic constant C₃₃": "with a, b and c as the axes of 3.65, 14.36 and 3.63 Å", "elastic constant C₄₄": "with a, b and c as the axes of 3.65, 14.36 and 3.63 Å", "elastic constant C₆₆": "with a, b and c as the axes of 3.65, 14.36 and 3.63 Å"}, "vCPU_hours": 1.6, "longest_run": "Our DFT code, revPBE+D3 relaxation in a fixed cell for the elastic constants (6 atoms, 19×19×19 k-mesh, 5 steps): 91 s on 16 vCPUs (Intel Xeon)"}, {"method": "rVV10", "program": "VASP 6.6.1", "structure_from": "rVV10", "calculation": "small strains", "values": {"bulk modulus": 120, "isotropic shear modulus": 91.5, "isotropic Young's modulus": 219, "isotropic Poisson's ratio": 0.197, "elastic constant C₁₁": 224, "elastic constant C₁₂": 72.4, "elastic constant C₁₃": 81.1, "elastic constant C₃₃": 264, "elastic constant C₄₄": 99.1, "elastic constant C₆₆": 103}, "details": {"elastic constant C₁₁": "with a, b and c as the axes of 3.72, 14.96 and 3.69 Å", "elastic constant C₁₂": "with a, b and c as the axes of 3.72, 14.96 and 3.69 Å", "elastic constant C₁₃": "with a, b and c as the axes of 3.72, 14.96 and 3.69 Å", "elastic constant C₃₃": "with a, b and c as the axes of 3.72, 14.96 and 3.69 Å", "elastic constant C₄₄": "with a, b and c as the axes of 3.72, 14.96 and 3.69 Å", "elastic constant C₆₆": "with a, b and c as the axes of 3.72, 14.96 and 3.69 Å"}}, {"method": "vdW-DF-cx", "program": "VASP 6.6.1", "structure_from": "vdW-DF-cx", "calculation": "small strains", "values": {"bulk modulus": 133, "isotropic shear modulus": 101, "isotropic Young's modulus": 241, "isotropic Poisson's ratio": 0.198, "elastic constant C₁₁": 246, "elastic constant C₁₂": 81.0, "elastic constant C₁₃": 94.4, "elastic constant C₃₃": 288, "elastic constant C₄₄": 111, "elastic constant C₆₆": 114}, "details": {"elastic constant C₁₁": "with a, b and c as the axes of 3.69, 14.68 and 3.67 Å", "elastic constant C₁₂": "with a, b and c as the axes of 3.69, 14.68 and 3.67 Å", "elastic constant C₁₃": "with a, b and c as the axes of 3.69, 14.68 and 3.67 Å", "elastic constant C₃₃": "with a, b and c as the axes of 3.69, 14.68 and 3.67 Å", "elastic constant C₄₄": "with a, b and c as the axes of 3.69, 14.68 and 3.67 Å", "elastic constant C₆₆": "with a, b and c as the axes of 3.69, 14.68 and 3.67 Å"}}, {"method": "vdW-DF2", "program": "VASP 6.6.1", "structure_from": "vdW-DF2", "calculation": "small strains", "values": {"bulk modulus": 102, "isotropic shear modulus": 75.8, "isotropic Young's modulus": 182, "isotropic Poisson's ratio": 0.202, "elastic constant C₁₁": 193, "elastic constant C₁₂": 58.3, "elastic constant C₁₃": 59.7, "elastic constant C₃₃": 228, "elastic constant C₄₄": 78.1, "elastic constant C₆₆": 81.1}, "details": {"elastic constant C₁₁": "with a, b and c as the axes of 3.77, 15.39 and 3.73 Å", "elastic constant C₁₂": "with a, b and c as the axes of 3.77, 15.39 and 3.73 Å", "elastic constant C₁₃": "with a, b and c as the axes of 3.77, 15.39 and 3.73 Å", "elastic constant C₃₃": "with a, b and c as the axes of 3.77, 15.39 and 3.73 Å", "elastic constant C₄₄": "with a, b and c as the axes of 3.77, 15.39 and 3.73 Å", "elastic constant C₆₆": "with a, b and c as the axes of 3.77, 15.39 and 3.73 Å"}}, {"method": "vdW-DF3-opt2", "program": "VASP 6.6.1", "structure_from": "vdW-DF3-opt2", "calculation": "small strains", "values": {"bulk modulus": 129, "isotropic shear modulus": 97.8, "isotropic Young's modulus": 234, "isotropic Poisson's ratio": 0.197, "elastic constant C₁₁": 240, "elastic constant C₁₂": 78.4, "elastic constant C₁₃": 88.9, "elastic constant C₃₃": 282, "elastic constant C₄₄": 107, "elastic constant C₆₆": 110}, "details": {"elastic constant C₁₁": "with a, b and c as the axes of 3.69, 14.75 and 3.67 Å", "elastic constant C₁₂": "with a, b and c as the axes of 3.69, 14.75 and 3.67 Å", "elastic constant C₁₃": "with a, b and c as the axes of 3.69, 14.75 and 3.67 Å", "elastic constant C₃₃": "with a, b and c as the axes of 3.69, 14.75 and 3.67 Å", "elastic constant C₄₄": "with a, b and c as the axes of 3.69, 14.75 and 3.67 Å", "elastic constant C₆₆": "with a, b and c as the axes of 3.69, 14.75 and 3.67 Å"}}], "meta-GGAs": [{"method": "LAK", "program": "VASP 6.6.1", "structure_from": "LAK", "calculation": "small strains", "values": {"bulk modulus": 129, "isotropic shear modulus": 99.7, "isotropic Young's modulus": 238, "isotropic Poisson's ratio": 0.192, "elastic constant C₁₁": 245, "elastic constant C₁₂": 77.3, "elastic constant C₁₃": 84.1, "elastic constant C₃₃": 299, "elastic constant C₄₄": 108, "elastic constant C₆₆": 114}, "details": {"elastic constant C₁₁": "with a, b and c as the axes of 3.71, 15.07 and 3.67 Å", "elastic constant C₁₂": "with a, b and c as the axes of 3.71, 15.07 and 3.67 Å", "elastic constant C₁₃": "with a, b and c as the axes of 3.71, 15.07 and 3.67 Å", "elastic constant C₃₃": "with a, b and c as the axes of 3.71, 15.07 and 3.67 Å", "elastic constant C₄₄": "with a, b and c as the axes of 3.71, 15.07 and 3.67 Å", "elastic constant C₆₆": "with a, b and c as the axes of 3.71, 15.07 and 3.67 Å"}}, {"method": "MS2", "program": "VASP 6.6.1", "structure_from": "MS2", "calculation": "small strains", "values": {"bulk modulus": 131, "isotropic shear modulus": 100, "isotropic Young's modulus": 239, "isotropic Poisson's ratio": 0.194, "elastic constant C₁₁": 243, "elastic constant C₁₂": 77.4, "elastic constant C₁₃": 90.2, "elastic constant C₃₃": 296, "elastic constant C₄₄": 110, "elastic constant C₆₆": 112}, "details": {"elastic constant C₁₁": "with a, b and c as the axes of 3.69, 14.80 and 3.65 Å", "elastic constant C₁₂": "with a, b and c as the axes of 3.69, 14.80 and 3.65 Å", "elastic constant C₁₃": "with a, b and c as the axes of 3.69, 14.80 and 3.65 Å", "elastic constant C₃₃": "with a, b and c as the axes of 3.69, 14.80 and 3.65 Å", "elastic constant C₄₄": "with a, b and c as the axes of 3.69, 14.80 and 3.65 Å", "elastic constant C₆₆": "with a, b and c as the axes of 3.69, 14.80 and 3.65 Å"}}, {"method": "OFR2", "program": "VASP 6.6.1", "structure_from": "OFR2", "calculation": "small strains", "caution": "Some of these results are doubtful; see the notes after them.", "values": {"bulk modulus": 135, "isotropic shear modulus": 97.6, "isotropic Young's modulus": 236, "isotropic Poisson's ratio": 0.209, "elastic constant C₁₁": 257, "elastic constant C₁₂": 84.6, "elastic constant C₁₃": 96.5, "elastic constant C₃₃": 287, "elastic constant C₄₄": 106, "elastic constant C₆₆": 110}, "details": {"elastic constant C₁₁": "with a, b and c as the axes of 3.68, 14.82 and 3.66 Å", "elastic constant C₁₂": "with a, b and c as the axes of 3.68, 14.82 and 3.66 Å", "elastic constant C₁₃": "with a, b and c as the axes of 3.68, 14.82 and 3.66 Å", "elastic constant C₃₃": "with a, b and c as the axes of 3.68, 14.82 and 3.66 Å", "elastic constant C₄₄": "with a, b and c as the axes of 3.68, 14.82 and 3.66 Å", "elastic constant C₆₆": "with a, b and c as the axes of 3.68, 14.82 and 3.66 Å"}, "notes_on_the_results": {"notes": ["The constants are rough, as a strained cell's atoms didn't fully settle."]}}, {"method": "revTPSS", "program": "VASP 6.6.1", "structure_from": "revTPSS", "calculation": "small strains", "values": {"bulk modulus": 135, "isotropic shear modulus": 105, "isotropic Young's modulus": 250, "isotropic Poisson's ratio": 0.191, "elastic constant C₁₁": 250, "elastic constant C₁₂": 83.5, "elastic constant C₁₃": 99.1, "elastic constant C₃₃": 294, "elastic constant C₄₄": 118, "elastic constant C₆₆": 121}, "details": {"elastic constant C₁₁": "with a, b and c as the axes of 3.68, 14.58 and 3.66 Å", "elastic constant C₁₂": "with a, b and c as the axes of 3.68, 14.58 and 3.66 Å", "elastic constant C₁₃": "with a, b and c as the axes of 3.68, 14.58 and 3.66 Å", "elastic constant C₃₃": "with a, b and c as the axes of 3.68, 14.58 and 3.66 Å", "elastic constant C₄₄": "with a, b and c as the axes of 3.68, 14.58 and 3.66 Å", "elastic constant C₆₆": "with a, b and c as the axes of 3.68, 14.58 and 3.66 Å"}}, {"method": "r²SCAN", "program": "our DFT code", "structure_from": "r²SCAN", "calculation": "small strains", "values": {"bulk modulus": 131, "isotropic shear modulus": 101, "isotropic Young's modulus": 240, "isotropic Poisson's ratio": 0.193, "elastic constant C₁₁": 249, "elastic constant C₁₂": 77.3, "elastic constant C₁₃": 87.1, "elastic constant C₃₃": 297, "elastic constant C₄₄": 110, "elastic constant C₆₆": 114}, "details": {"elastic constant C₁₁": "with a, b and c as the axes of 3.69, 14.87 and 3.67 Å", "elastic constant C₁₂": "with a, b and c as the axes of 3.69, 14.87 and 3.67 Å", "elastic constant C₁₃": "with a, b and c as the axes of 3.69, 14.87 and 3.67 Å", "elastic constant C₃₃": "with a, b and c as the axes of 3.69, 14.87 and 3.67 Å", "elastic constant C₄₄": "with a, b and c as the axes of 3.69, 14.87 and 3.67 Å", "elastic constant C₆₆": "with a, b and c as the axes of 3.69, 14.87 and 3.67 Å"}, "vCPU_hours": 3.5, "longest_run": "Our DFT code, r²SCAN relaxation in a fixed cell for the elastic constants (6 atoms, 6,156 k-points, 6 steps): 2.9 min on 16 vCPUs (Intel Xeon)"}, {"method": "r²SCAN", "program": "VASP 6.6.1", "structure_from": "r²SCAN", "calculation": "small strains", "values": {"bulk modulus": 131, "isotropic shear modulus": 101, "isotropic Young's modulus": 240, "isotropic Poisson's ratio": 0.193, "elastic constant C₁₁": 249, "elastic constant C₁₂": 77.0, "elastic constant C₁₃": 87.0, "elastic constant C₃₃": 298, "elastic constant C₄₄": 110, "elastic constant C₆₆": 114}, "details": {"elastic constant C₁₁": "with a, b and c as the axes of 3.69, 14.88 and 3.66 Å", "elastic constant C₁₂": "with a, b and c as the axes of 3.69, 14.88 and 3.66 Å", "elastic constant C₁₃": "with a, b and c as the axes of 3.69, 14.88 and 3.66 Å", "elastic constant C₃₃": "with a, b and c as the axes of 3.69, 14.88 and 3.66 Å", "elastic constant C₄₄": "with a, b and c as the axes of 3.69, 14.88 and 3.66 Å", "elastic constant C₆₆": "with a, b and c as the axes of 3.69, 14.88 and 3.66 Å"}}, {"method": "r²SCAN+D3", "program": "our DFT code", "structure_from": "r²SCAN+D3", "calculation": "small strains", "values": {"bulk modulus": 135, "isotropic shear modulus": 106, "isotropic Young's modulus": 252, "isotropic Poisson's ratio": 0.19, "elastic constant C₁₁": 259, "elastic constant C₁₂": 80.7, "elastic constant C₁₃": 92.2, "elastic constant C₃₃": 309, "elastic constant C₄₄": 116, "elastic constant C₆₆": 121}, "details": {"elastic constant C₁₁": "with a, b and c as the axes of 3.67, 14.74 and 3.65 Å", "elastic constant C₁₂": "with a, b and c as the axes of 3.67, 14.74 and 3.65 Å", "elastic constant C₁₃": "with a, b and c as the axes of 3.67, 14.74 and 3.65 Å", "elastic constant C₃₃": "with a, b and c as the axes of 3.67, 14.74 and 3.65 Å", "elastic constant C₄₄": "with a, b and c as the axes of 3.67, 14.74 and 3.65 Å", "elastic constant C₆₆": "with a, b and c as the axes of 3.67, 14.74 and 3.65 Å"}, "vCPU_hours": 2.9, "longest_run": "Our DFT code, r²SCAN+D3 relaxation in a fixed cell for the elastic constants (6 atoms, 6,156 k-points, 5 steps): 2.3 min on 16 vCPUs (Intel Xeon)"}, {"method": "r²SCAN+D4", "program": "our DFT code", "structure_from": "r²SCAN+D4", "calculation": "small strains", "values": {"bulk modulus": 133, "isotropic shear modulus": 103, "isotropic Young's modulus": 246, "isotropic Poisson's ratio": 0.192, "elastic constant C₁₁": 254, "elastic constant C₁₂": 79.1, "elastic constant C₁₃": 89.8, "elastic constant C₃₃": 303, "elastic constant C₄₄": 113, "elastic constant C₆₆": 118}, "details": {"elastic constant C₁₁": "with a, b and c as the axes of 3.68, 14.81 and 3.66 Å", "elastic constant C₁₂": "with a, b and c as the axes of 3.68, 14.81 and 3.66 Å", "elastic constant C₁₃": "with a, b and c as the axes of 3.68, 14.81 and 3.66 Å", "elastic constant C₃₃": "with a, b and c as the axes of 3.68, 14.81 and 3.66 Å", "elastic constant C₄₄": "with a, b and c as the axes of 3.68, 14.81 and 3.66 Å", "elastic constant C₆₆": "with a, b and c as the axes of 3.68, 14.81 and 3.66 Å"}, "vCPU_hours": 3.4, "longest_run": "Our DFT code, r²SCAN+D4 relaxation in a fixed cell for the elastic constants (6 atoms, 6,156 k-points, 6 steps): 2.8 min on 16 vCPUs (Intel Xeon)"}, {"method": "r²SCAN+rVV10", "program": "our DFT code", "structure_from": "r²SCAN+rVV10", "calculation": "small strains", "values": {"bulk modulus": 133, "isotropic shear modulus": 103, "isotropic Young's modulus": 245, "isotropic Poisson's ratio": 0.193, "elastic constant C₁₁": 253, "elastic constant C₁₂": 79.3, "elastic constant C₁₃": 89.7, "elastic constant C₃₃": 302, "elastic constant C₄₄": 112, "elastic constant C₆₆": 117}, "details": {"elastic constant C₁₁": "with a, b and c as the axes of 3.68, 14.81 and 3.66 Å", "elastic constant C₁₂": "with a, b and c as the axes of 3.68, 14.81 and 3.66 Å", "elastic constant C₁₃": "with a, b and c as the axes of 3.68, 14.81 and 3.66 Å", "elastic constant C₃₃": "with a, b and c as the axes of 3.68, 14.81 and 3.66 Å", "elastic constant C₄₄": "with a, b and c as the axes of 3.68, 14.81 and 3.66 Å", "elastic constant C₆₆": "with a, b and c as the axes of 3.68, 14.81 and 3.66 Å"}, "vCPU_hours": 3.3, "longest_run": "Our DFT code, r²SCAN+rVV10 relaxation in a fixed cell for the elastic constants (6 atoms, 6,156 k-points, 6 steps): 2.6 min on 16 vCPUs (Intel Xeon)"}, {"method": "SCAN", "program": "VASP 6.6.1", "structure_from": "SCAN", "calculation": "small strains", "values": {"bulk modulus": 131, "isotropic shear modulus": 100, "isotropic Young's modulus": 240, "isotropic Poisson's ratio": 0.195, "elastic constant C₁₁": 249, "elastic constant C₁₂": 77.6, "elastic constant C₁₃": 88.0, "elastic constant C₃₃": 297, "elastic constant C₄₄": 109, "elastic constant C₆₆": 113}, "details": {"elastic constant C₁₁": "with a, b and c as the axes of 3.69, 14.84 and 3.66 Å", "elastic constant C₁₂": "with a, b and c as the axes of 3.69, 14.84 and 3.66 Å", "elastic constant C₁₃": "with a, b and c as the axes of 3.69, 14.84 and 3.66 Å", "elastic constant C₃₃": "with a, b and c as the axes of 3.69, 14.84 and 3.66 Å", "elastic constant C₄₄": "with a, b and c as the axes of 3.69, 14.84 and 3.66 Å", "elastic constant C₆₆": "with a, b and c as the axes of 3.69, 14.84 and 3.66 Å"}}], "hybrid functionals": [{"method": "B3LYP", "program": "our DFT code", "structure_from": "B3LYP", "calculation": "small strains in a hybrid", "qualified_as": {"isotropic shear modulus": "perhaps far from converged in the k-mesh", "isotropic Young's modulus": "perhaps far from converged in the k-mesh", "isotropic Poisson's ratio": "perhaps far from converged in the k-mesh", "elastic constant C₁₁": "perhaps far from converged in the k-mesh", "elastic constant C₁₂": "perhaps far from converged in the k-mesh", "elastic constant C₁₃": "perhaps far from converged in the k-mesh", "elastic constant C₃₃": "perhaps far from converged in the k-mesh", "elastic constant C₄₄": "perhaps far from converged in the k-mesh", "elastic constant C₆₆": "perhaps far from converged in the k-mesh"}, "notes": ["Our DFT code strained the relaxed crystal in B3LYP. Its stresses are corrected for a coarse k-mesh by runs of r²SCAN."], "caution": "Some of these results are doubtful; see the notes after them.", "values": {"bulk modulus": 121, "isotropic shear modulus": 91.2, "isotropic Young's modulus": 218, "isotropic Poisson's ratio": 0.198, "elastic constant C₁₁": 228, "elastic constant C₁₂": 70.7, "elastic constant C₁₃": 73.1, "elastic constant C₃₃": 284, "elastic constant C₄₄": 94.2, "elastic constant C₆₆": 98.8}, "details": {"elastic constant C₁₁": "with a, b and c as the axes of 3.72, 15.14 and 3.68 Å", "elastic constant C₁₂": "with a, b and c as the axes of 3.72, 15.14 and 3.68 Å", "elastic constant C₁₃": "with a, b and c as the axes of 3.72, 15.14 and 3.68 Å", "elastic constant C₃₃": "with a, b and c as the axes of 3.72, 15.14 and 3.68 Å", "elastic constant C₄₄": "with a, b and c as the axes of 3.72, 15.14 and 3.68 Å", "elastic constant C₆₆": "with a, b and c as the axes of 3.72, 15.14 and 3.68 Å"}, "vCPU_hours": 8.6, "longest_run": "Our DFT code, B3LYP relaxation in a fixed cell for the elastic constants (6 atoms, 189 k-points, 4 steps): 5.1 min on 16 vCPUs (Intel Xeon)"}, {"method": "HSE06", "program": "our DFT code", "structure_from": "HSE06", "calculation": "small strains in HSE06", "qualified_as": {"isotropic shear modulus": "perhaps far from converged in the k-mesh", "isotropic Young's modulus": "perhaps far from converged in the k-mesh", "isotropic Poisson's ratio": "perhaps far from converged in the k-mesh", "elastic constant C₁₁": "perhaps far from converged in the k-mesh", "elastic constant C₁₂": "perhaps far from converged in the k-mesh", "elastic constant C₁₃": "perhaps far from converged in the k-mesh", "elastic constant C₃₃": "perhaps far from converged in the k-mesh", "elastic constant C₄₄": "perhaps far from converged in the k-mesh", "elastic constant C₆₆": "perhaps far from converged in the k-mesh"}, "notes": ["Our DFT code strained the relaxed crystal in HSE06. Its stresses are corrected for a coarse k-mesh by runs of r²SCAN."], "caution": "Some of these results are doubtful; see the notes after them.", "values": {"bulk modulus": 136, "isotropic shear modulus": 106, "isotropic Young's modulus": 252, "isotropic Poisson's ratio": 0.192, "elastic constant C₁₁": 256, "elastic constant C₁₂": 81.5, "elastic constant C₁₃": 93.3, "elastic constant C₃₃": 310, "elastic constant C₄₄": 116, "elastic constant C₆₆": 120}, "details": {"elastic constant C₁₁": "with a, b and c as the axes of 3.69, 14.74 and 3.65 Å", "elastic constant C₁₂": "with a, b and c as the axes of 3.69, 14.74 and 3.65 Å", "elastic constant C₁₃": "with a, b and c as the axes of 3.69, 14.74 and 3.65 Å", "elastic constant C₃₃": "with a, b and c as the axes of 3.69, 14.74 and 3.65 Å", "elastic constant C₄₄": "with a, b and c as the axes of 3.69, 14.74 and 3.65 Å", "elastic constant C₆₆": "with a, b and c as the axes of 3.69, 14.74 and 3.65 Å"}, "vCPU_hours": 9.1, "longest_run": "Our DFT code, HSE06 relaxation in a fixed cell for the elastic constants (6 atoms, 189 k-points, 4 steps): 4.8 min on 16 vCPUs (Intel Xeon)"}, {"method": "HSE06+D3", "program": "our DFT code", "structure_from": "HSE06+D3", "calculation": "small strains in HSE06", "qualified_as": {"isotropic shear modulus": "perhaps far from converged in the k-mesh", "isotropic Young's modulus": "perhaps far from converged in the k-mesh", "isotropic Poisson's ratio": "perhaps far from converged in the k-mesh", "elastic constant C₁₁": "perhaps far from converged in the k-mesh", "elastic constant C₁₂": "perhaps far from converged in the k-mesh", "elastic constant C₁₃": "perhaps far from converged in the k-mesh", "elastic constant C₃₃": "perhaps far from converged in the k-mesh", "elastic constant C₄₄": "perhaps far from converged in the k-mesh", "elastic constant C₆₆": "perhaps far from converged in the k-mesh"}, "notes": ["Our DFT code strained the relaxed crystal in HSE06+D3. Its stresses are corrected for a coarse k-mesh by runs of r²SCAN+rVV10."], "caution": "Some of these results are doubtful; see the notes after them.", "values": {"bulk modulus": 149, "isotropic shear modulus": 120, "isotropic Young's modulus": 283, "isotropic Poisson's ratio": 0.183, "elastic constant C₁₁": 282, "elastic constant C₁₂": 89.9, "elastic constant C₁₃": 108, "elastic constant C₃₃": 340, "elastic constant C₄₄": 135, "elastic constant C₆₆": 139}, "details": {"elastic constant C₁₁": "with a, b and c as the axes of 3.64, 14.43 and 3.61 Å", "elastic constant C₁₂": "with a, b and c as the axes of 3.64, 14.43 and 3.61 Å", "elastic constant C₁₃": "with a, b and c as the axes of 3.64, 14.43 and 3.61 Å", "elastic constant C₃₃": "with a, b and c as the axes of 3.64, 14.43 and 3.61 Å", "elastic constant C₄₄": "with a, b and c as the axes of 3.64, 14.43 and 3.61 Å", "elastic constant C₆₆": "with a, b and c as the axes of 3.64, 14.43 and 3.61 Å"}, "vCPU_hours": 10, "longest_run": "Our DFT code, HSE06+D3 relaxation in a fixed cell for the elastic constants (6 atoms, 189 k-points, 5 steps): 6.8 min on 16 vCPUs (Intel Xeon)"}, {"method": "HSEsol", "program": "our DFT code", "structure_from": "HSEsol", "calculation": "small strains in a hybrid", "qualified_as": {"isotropic shear modulus": "perhaps far from converged in the k-mesh", "isotropic Young's modulus": "perhaps far from converged in the k-mesh", "isotropic Poisson's ratio": "perhaps far from converged in the k-mesh", "elastic constant C₁₁": "perhaps far from converged in the k-mesh", "elastic constant C₁₂": "perhaps far from converged in the k-mesh", "elastic constant C₁₃": "perhaps far from converged in the k-mesh", "elastic constant C₃₃": "perhaps far from converged in the k-mesh", "elastic constant C₄₄": "perhaps far from converged in the k-mesh", "elastic constant C₆₆": "perhaps far from converged in the k-mesh"}, "notes": ["Our DFT code strained the relaxed crystal in HSEsol. Its stresses are corrected for a coarse k-mesh by runs of r²SCAN."], "caution": "Some of these results are doubtful; see the notes after them.", "values": {"bulk modulus": 143, "isotropic shear modulus": 111, "isotropic Young's modulus": 264, "isotropic Poisson's ratio": 0.191, "elastic constant C₁₁": 268, "elastic constant C₁₂": 85.9, "elastic constant C₁₃": 99.8, "elastic constant C₃₃": 322, "elastic constant C₄₄": 123, "elastic constant C₆₆": 127}, "details": {"elastic constant C₁₁": "with a, b and c as the axes of 3.67, 14.61 and 3.64 Å", "elastic constant C₁₂": "with a, b and c as the axes of 3.67, 14.61 and 3.64 Å", "elastic constant C₁₃": "with a, b and c as the axes of 3.67, 14.61 and 3.64 Å", "elastic constant C₃₃": "with a, b and c as the axes of 3.67, 14.61 and 3.64 Å", "elastic constant C₄₄": "with a, b and c as the axes of 3.67, 14.61 and 3.64 Å", "elastic constant C₆₆": "with a, b and c as the axes of 3.67, 14.61 and 3.64 Å"}, "vCPU_hours": 8.5, "longest_run": "Our DFT code, r²SCAN relaxation in a fixed cell for the elastic constants (6 atoms, 6,156 k-points, 6 steps): 2.7 min on 16 vCPUs (Intel Xeon)"}, {"method": "PBE0", "program": "our DFT code", "structure_from": "PBE0", "calculation": "small strains in a hybrid", "qualified_as": {"isotropic shear modulus": "perhaps far from converged in the k-mesh", "isotropic Young's modulus": "perhaps far from converged in the k-mesh", "isotropic Poisson's ratio": "perhaps far from converged in the k-mesh", "elastic constant C₁₁": "perhaps far from converged in the k-mesh", "elastic constant C₁₂": "perhaps far from converged in the k-mesh", "elastic constant C₁₃": "perhaps far from converged in the k-mesh", "elastic constant C₃₃": "perhaps far from converged in the k-mesh", "elastic constant C₄₄": "perhaps far from converged in the k-mesh", "elastic constant C₆₆": "perhaps far from converged in the k-mesh"}, "notes": ["Our DFT code strained the relaxed crystal in PBE0. Its stresses are corrected for a coarse k-mesh by runs of r²SCAN."], "caution": "Some of these results are doubtful; see the notes after them.", "values": {"bulk modulus": 139, "isotropic shear modulus": 108, "isotropic Young's modulus": 258, "isotropic Poisson's ratio": 0.191, "elastic constant C₁₁": 256, "elastic constant C₁₂": 83.9, "elastic constant C₁₃": 97.7, "elastic constant C₃₃": 322, "elastic constant C₄₄": 117, "elastic constant C₆₆": 123}, "details": {"elastic constant C₁₁": "with a, b and c as the axes of 3.68, 14.75 and 3.65 Å", "elastic constant C₁₂": "with a, b and c as the axes of 3.68, 14.75 and 3.65 Å", "elastic constant C₁₃": "with a, b and c as the axes of 3.68, 14.75 and 3.65 Å", "elastic constant C₃₃": "with a, b and c as the axes of 3.68, 14.75 and 3.65 Å", "elastic constant C₄₄": "with a, b and c as the axes of 3.68, 14.75 and 3.65 Å", "elastic constant C₆₆": "with a, b and c as the axes of 3.68, 14.75 and 3.65 Å"}, "vCPU_hours": 8.3, "longest_run": "Our DFT code, r²SCAN relaxation in a fixed cell for the elastic constants (6 atoms, 6,156 k-points, 4 steps): 3.7 min on 16 vCPUs (Intel Xeon)"}, {"method": "r²SCAN0", "program": "our DFT code", "structure_from": "r²SCAN0", "calculation": "small strains in a hybrid", "qualified_as": {"isotropic shear modulus": "perhaps far from converged in the k-mesh", "isotropic Young's modulus": "perhaps far from converged in the k-mesh", "isotropic Poisson's ratio": "perhaps far from converged in the k-mesh", "elastic constant C₁₁": "perhaps far from converged in the k-mesh", "elastic constant C₁₂": "perhaps far from converged in the k-mesh", "elastic constant C₁₃": "perhaps far from converged in the k-mesh", "elastic constant C₃₃": "perhaps far from converged in the k-mesh", "elastic constant C₄₄": "perhaps far from converged in the k-mesh", "elastic constant C₆₆": "perhaps far from converged in the k-mesh"}, "notes": ["Our DFT code strained the relaxed crystal in r²SCAN0. Its stresses are corrected for a coarse k-mesh by runs of r²SCAN."], "caution": "Some of these results are doubtful; see the notes after them.", "values": {"bulk modulus": 140, "isotropic shear modulus": 111, "isotropic Young's modulus": 263, "isotropic Poisson's ratio": 0.188, "elastic constant C₁₁": 263, "elastic constant C₁₂": 84.1, "elastic constant C₁₃": 97.5, "elastic constant C₃₃": 331, "elastic constant C₄₄": 119, "elastic constant C₆₆": 126}, "details": {"elastic constant C₁₁": "with a, b and c as the axes of 3.68, 14.78 and 3.64 Å", "elastic constant C₁₂": "with a, b and c as the axes of 3.68, 14.78 and 3.64 Å", "elastic constant C₁₃": "with a, b and c as the axes of 3.68, 14.78 and 3.64 Å", "elastic constant C₃₃": "with a, b and c as the axes of 3.68, 14.78 and 3.64 Å", "elastic constant C₄₄": "with a, b and c as the axes of 3.68, 14.78 and 3.64 Å", "elastic constant C₆₆": "with a, b and c as the axes of 3.68, 14.78 and 3.64 Å"}, "vCPU_hours": 9.9, "longest_run": "Our DFT code, r²SCAN0 relaxation in a fixed cell for the elastic constants (6 atoms, 189 k-points, 4 steps): 6.8 min on 16 vCPUs (Intel Xeon)"}, {"method": "r²SCANh", "program": "our DFT code", "structure_from": "r²SCANh", "calculation": "small strains in a hybrid", "qualified_as": {"isotropic shear modulus": "perhaps far from converged in the k-mesh", "isotropic Young's modulus": "perhaps far from converged in the k-mesh", "isotropic Poisson's ratio": "perhaps far from converged in the k-mesh", "elastic constant C₁₁": "perhaps far from converged in the k-mesh", "elastic constant C₁₂": "perhaps far from converged in the k-mesh", "elastic constant C₁₃": "perhaps far from converged in the k-mesh", "elastic constant C₃₃": "perhaps far from converged in the k-mesh", "elastic constant C₄₄": "perhaps far from converged in the k-mesh", "elastic constant C₆₆": "perhaps far from converged in the k-mesh"}, "notes": ["Our DFT code strained the relaxed crystal in r²SCANh. Its stresses are corrected for a coarse k-mesh by runs of r²SCAN."], "caution": "Some of these results are doubtful; see the notes after them.", "values": {"bulk modulus": 134, "isotropic shear modulus": 105, "isotropic Young's modulus": 250, "isotropic Poisson's ratio": 0.19, "elastic constant C₁₁": 255, "elastic constant C₁₂": 80.3, "elastic constant C₁₃": 90.0, "elastic constant C₃₃": 312, "elastic constant C₄₄": 114, "elastic constant C₆₆": 119}, "details": {"elastic constant C₁₁": "with a, b and c as the axes of 3.69, 14.81 and 3.65 Å", "elastic constant C₁₂": "with a, b and c as the axes of 3.69, 14.81 and 3.65 Å", "elastic constant C₁₃": "with a, b and c as the axes of 3.69, 14.81 and 3.65 Å", "elastic constant C₃₃": "with a, b and c as the axes of 3.69, 14.81 and 3.65 Å", "elastic constant C₄₄": "with a, b and c as the axes of 3.69, 14.81 and 3.65 Å", "elastic constant C₆₆": "with a, b and c as the axes of 3.69, 14.81 and 3.65 Å"}, "vCPU_hours": 9.6, "longest_run": "Our DFT code, r²SCANh relaxation in a fixed cell for the elastic constants (6 atoms, 189 k-points, 4 steps): 6.0 min on 16 vCPUs (Intel Xeon)"}]}, "without_a_value": [{"methods": ["small strains, on AM05 in VASP"], "why": "Our set-up doesn't run it: It has no ground state to start from. The electrons did not reach self-consistency."}], "notes_on_the_results": {"notes_on_several_methods": [{"methods": ["B3LYP", "HSE06", "HSE06+D3", "HSEsol", "PBE0", "r²SCAN0", "r²SCANh"], "note": "r²SCAN has next to no gap there, so that correction is rough."}]}}